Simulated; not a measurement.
{"material": "amorphous La₀.₈Hf₀.₂O₁.₆ on 4H-SiC", "family": "amorphous insulators on GaN and silicon carbide", "design": {"channel": "4H-SiC", "host": "La", "guest": "Hf", "share": 0.2, "nitrogen": 0}, "what": "one cell of amorphous La₀.₈Hf₀.₂O₁.₆", "formula": "Hf7La28O56", "method": "Quenched from the melt with the learned potential PET-MAD, which also gave the vibrations, and relaxed with its cell in r²SCAN (our DFT code). The gap with vibrations is from one snapshot, so its difference from the gap at rest is noisy. A gap is at Γ. It passes over one filled level for every 20 anions, and up to as many empty ones that are spread over fewer than ten atoms. The optical permittivity is from r²SCAN in VASP.", "check_against_measurements": {"summary": "Barriers for holes were compared with 18 photoemission values from three groups, mostly of simple oxides on GaN. A change of insulator within one group's values was 0.63 eV off, against 1.03 eV for predicting no change, but among the metal oxides alone it was hardly better than predicting no change. Barriers for electrons failed the same check (1.6 eV off, no better than no change), and oxynitrides, the interface's own dipole and the other properties are unchecked.", "properties": {"barrier for holes": {"bar": "missed, with an error in a change of 0.63 eV, where 0.5 was allowed and predicting no change gives 1.03", "least_change_taken_as_resolved": "0.65 eV"}}, "failed": {"barrier for electrons": "an error in a change of 1.63 eV, against a bar of 0.50 and 1.60 for predicting no change"}}, "known_limit": "Against 12 measured cases on GaN and SiC, ten of this method's conduction edges were within about 0.8 eV, as often high as low. MgO's was about 3 eV too low, and that of an oxide of Al and Ti 1.5 eV too high. So a change in the barrier for electrons between insulators was no better than predicting none.", "caveats": ["By our own rule, a cell is partly crystallised if its cations' strongest Bragg peak is over half a perfect crystal's. Glassy ones have 0.15 to 0.4 of it, and some lie between.", "The hybrid's gaps of these glasses can miss those of real films by about 2 eV either way. Silica's is 9.9 eV against a measured 8.9 (Afanas'ev and Stesmans, 2000), and MgO's barriers on GaN are 2.3 eV for holes and 0.1 for electrons, against a measured 1.2 and 2.8 (Supardan and colleagues, 2019)."], "quench_ps": 14.1, "partly_crystallised": true, "density_g_cm3": 6.884, "optical_permittivity_zz": 4.321, "gap_ev": {"r2scan": 3.979, "hse06": 4.981, "dielectric_dependent_pbe0": 5.562, "dielectric_dependent_pbe0_with_vibrations": 5.652}, "cations": {"Hf": {"anions_around": 5.714, "median_bond_angstrom": 2.091}, "La": {"anions_around": 6.929, "median_bond_angstrom": 2.494}}, "largest_force_left_ev_angstrom": 0.053, "structure_from_learned_potential": {"lattice_angstrom": [[11.308, 0.0, 0.0], [0.0, 11.308, 0.0], [0.0, 0.0, 11.308]], "sites_fractional": [["La", 0.9458, 0.2684, 0.5815], ["O", 0.7625, 0.1339, 0.983], ["O", 0.0236, 0.7545, 0.4796], ["Hf", 0.628, 0.7943, 0.315], ["La", 0.5207, 0.5191, 0.8864], ["O", 0.6408, 0.9916, 0.2632], ["La", 0.6429, 0.7407, 0.6838], ["O", 0.1701, 0.3974, 0.8986], ["O", 0.0891, 0.8083, 0.7416], ["O", 0.139, 0.2294, 0.4999], ["O", 0.1698, 0.5148, 0.1297], ["La", 0.3698, 0.2699, 0.3989], ["O", 0.5623, 0.2051, 0.827], ["O", 0.4564, 0.8312, 0.3308], ["La", 0.2254, 0.8211, 0.4773], ["La", 0.3316, 0.6962, 0.1457], ["O", 0.3701, 0.5447, 0.2878], ["La", 0.9079, 0.786, 0.8774], ["Hf", 0.1828, 0.0121, 0.0247], ["O", 0.746, 0.6551, 0.9204], ["O", 0.012, 0.5971, 0.812], ["La", 0.4343, 0.0128, 0.2076], ["O", 0.6927, 0.4156, 0.9667], ["O", 0.5151, 0.73, 0.8527], ["O", 0.1604, 0.143, 0.7395], ["O", 0.7314, 0.8981, 0.9322], ["O", 0.2015, 0.7077, 0.3152], ["Hf", 0.6132, 0.7754, 0.0011], ["La", 0.8312, 0.4792, 0.7978], ["La", 0.1303, 0.482, 0.3371], ["La", 0.3092, 0.7609, 0.7741], ["La", 0.5051, 0.9685, 0.523], ["O", 0.7319, 0.4104, 0.2568], ["O", 0.9266, 0.596, 0.2803], ["La", 0.4013, 0.0742, 0.8074], ["O", 0.4105, 0.4622, 0.7086], ["O", 0.969, 0.4951, 0.5951], ["La", 0.9399, 0.2414, 0.9846], ["La", 0.7136, 0.2134, 0.3549], ["La", 0.2614, 0.3179, 0.0727], ["O", 0.4821, 0.8714, 0.0713], ["O", 0.9665, 0.354, 0.3767], ["O", 0.6272, 0.625, 0.3595], ["La", 0.2329, 0.3814, 0.6894], ["O", 0.8576, 0.7293, 0.6714], ["O", 0.4462, 0.3911, 0.0299], ["O", 0.0981, 0.9793, 0.5619], ["O", 0.863, 0.1774, 0.1905], ["La", 0.8934, 0.92, 0.5044], ["La", 0.0346, 0.1689, 0.3035], ["O", 0.5207, 0.4026, 0.4458], ["O", 0.2165, 0.9003, 0.1506], ["O", 0.2544, 0.6517, 0.9427], ["O", 0.268, 0.4341, 0.4925], ["O", 0.5041, 0.2273, 0.229], ["O", 0.1058, 0.1615, 0.0887], ["Hf", 0.0273, 0.6595, 0.6363], ["La", 0.5987, 0.2499, 0.0278], ["La", 0.5379, 0.4663, 0.2253], ["La", 0.8108, 0.5538, 0.1071], ["O", 0.9076, 0.9915, 0.7128], ["O", 0.5391, 0.6265, 0.0828], ["O", 0.8684, 0.2712, 0.785], ["O", 0.5739, 0.1556, 0.4983], ["O", 0.9458, 0.9435, 0.2863], ["O", 0.9443, 0.4461, 0.9958], ["O", 0.3395, 0.1094, 0.0218], ["O", 0.5729, 0.9659, 0.7185], ["O", 0.322, 0.0503, 0.4161], ["O", 0.0185, 0.9885, 0.9357], ["La", 0.8019, 0.9876, 0.1339], ["Hf", 0.0793, 0.9835, 0.7601], ["Hf", 0.2303, 0.1006, 0.5694], ["La", 0.417, 0.5749, 0.4927], ["O", 0.6515, 0.5288, 0.7037], ["O", 0.9886, 0.6891, 0.0412], ["O", 0.7245, 0.7776, 0.1593], ["O", 0.8776, 0.1208, 0.4575], ["O", 0.3239, 0.9553, 0.6467], ["O", 0.3647, 0.2137, 0.632], ["La", 0.5725, 0.3235, 0.6318], ["Hf", 0.1024, 0.5517, 0.9676], ["O", 0.2114, 0.6537, 0.6101], ["La", 0.8098, 0.5088, 0.4258], ["O", 0.4547, 0.7513, 0.5972], ["La", 0.0268, 0.7662, 0.2327], ["La", 0.7344, 0.0707, 0.7951], ["O", 0.2411, 0.9434, 0.8706], ["O", 0.2119, 0.3, 0.2692], ["O", 0.7573, 0.3354, 0.5312], ["O", 0.6879, 0.8478, 0.4743]]}, "structure_after_r2scan": {"lattice_angstrom": [[11.218, -0.117, 0.143], [-0.117, 11.677, 0.103], [0.143, 0.103, 11.116]], "sites_fractional": [["La", 0.9477, 0.2759, 0.5767], ["O", 0.7578, 0.1348, 0.9863], ["O", 0.0248, 0.7658, 0.4717], ["Hf", 0.6195, 0.7936, 0.3169], ["La", 0.5166, 0.5269, 0.8854], ["O", 0.6328, 0.9858, 0.2694], ["La", 0.6457, 0.7432, 0.6797], ["O", 0.1587, 0.3927, 0.8968], ["O", 0.0922, 0.8051, 0.7412], ["O", 0.1435, 0.2203, 0.5012], ["O", 0.1679, 0.5024, 0.1249], ["La", 0.3688, 0.2707, 0.3982], ["O", 0.5641, 0.1994, 0.8241], ["O", 0.4443, 0.8281, 0.3381], ["La", 0.2362, 0.8246, 0.457], ["La", 0.3311, 0.6952, 0.1421], ["O", 0.366, 0.5496, 0.2929], ["La", 0.9099, 0.7819, 0.8772], ["Hf", 0.1823, 0.012, 0.0284], ["O", 0.7439, 0.6578, 0.9204], ["O", 0.0151, 0.5952, 0.805], ["La", 0.4316, 0.0112, 0.2075], ["O", 0.6868, 0.4199, 0.9555], ["O", 0.5152, 0.7337, 0.8562], ["O", 0.1677, 0.1291, 0.746], ["O", 0.7349, 0.8979, 0.9353], ["O", 0.1919, 0.7035, 0.3022], ["Hf", 0.6154, 0.7753, 0.0028], ["La", 0.8302, 0.4828, 0.7918], ["La", 0.1285, 0.4813, 0.336], ["La", 0.3107, 0.7637, 0.7683], ["La", 0.5174, 0.9757, 0.5196], ["O", 0.7282, 0.4197, 0.2578], ["O", 0.922, 0.5951, 0.2864], ["La", 0.4044, 0.0688, 0.8069], ["O", 0.4077, 0.4557, 0.7129], ["O", 0.9677, 0.5071, 0.5812], ["La", 0.9378, 0.2512, 0.9861], ["La", 0.7189, 0.2259, 0.355], ["La", 0.2573, 0.3155, 0.067], ["O", 0.4849, 0.8634, 0.0803], ["O", 0.9666, 0.3461, 0.3725], ["O", 0.6193, 0.6294, 0.3675], ["La", 0.2322, 0.3646, 0.6928], ["O", 0.8612, 0.7294, 0.6669], ["O", 0.4436, 0.3951, 0.03], ["O", 0.1035, 0.9761, 0.5629], ["O", 0.8614, 0.1789, 0.1928], ["La", 0.8974, 0.9235, 0.5068], ["La", 0.0355, 0.1672, 0.3035], ["O", 0.5189, 0.4027, 0.4475], ["O", 0.22, 0.9132, 0.1634], ["O", 0.2589, 0.6447, 0.9381], ["O", 0.2593, 0.4316, 0.4986], ["O", 0.5078, 0.2282, 0.2287], ["O", 0.1031, 0.1592, 0.0822], ["Hf", 0.0307, 0.6644, 0.6274], ["La", 0.5951, 0.2555, 0.0232], ["La", 0.5309, 0.4681, 0.2266], ["La", 0.8106, 0.557, 0.1089], ["O", 0.91, 0.9793, 0.722], ["O", 0.5396, 0.6271, 0.0872], ["O", 0.8755, 0.2779, 0.7855], ["O", 0.5796, 0.1601, 0.5025], ["O", 0.9457, 0.9489, 0.2864], ["O", 0.9371, 0.4488, 0.9941], ["O", 0.3424, 0.1082, 0.0204], ["O", 0.5809, 0.966, 0.7171], ["O", 0.3288, 0.0545, 0.411], ["O", 0.02, 0.971, 0.9455], ["La", 0.8001, 0.9905, 0.1371], ["Hf", 0.0829, 0.9744, 0.7647], ["Hf", 0.234, 0.094, 0.5691], ["La", 0.4151, 0.5715, 0.503], ["O", 0.6526, 0.5365, 0.6935], ["O", 0.9931, 0.6811, 0.0417], ["O", 0.7272, 0.7795, 0.1642], ["O", 0.8766, 0.1232, 0.4675], ["O", 0.3315, 0.9554, 0.6421], ["O", 0.3663, 0.2112, 0.6316], ["La", 0.5702, 0.3217, 0.6368], ["Hf", 0.1019, 0.5487, 0.9644], ["O", 0.2151, 0.6656, 0.5944], ["La", 0.7957, 0.5172, 0.4347], ["O", 0.4572, 0.7483, 0.5995], ["La", 0.0157, 0.7679, 0.237], ["La", 0.739, 0.0681, 0.7976], ["O", 0.2447, 0.937, 0.8761], ["O", 0.213, 0.3001, 0.2674], ["O", 0.7581, 0.3413, 0.5363], ["O", 0.689, 0.8456, 0.4721]]}, "run_times": ["r²SCAN and HSE06 on the channel's crystal in our DFT code (8 atoms): 8 s on 16 vCPUs (Intel Xeon).", "melt, quench and vibrations of the glass with PET-MAD, 6 runs (91 atoms): 1,328 to 1,493 s each on 4 vCPUs (AMD EPYC).", "r²SCAN relaxation of the glass in our DFT code, 6 runs (91 atoms): 168 to 348 s each on 16 vCPUs (AMD EPYC, Intel Xeon).", "levels of the glass in our DFT code, once with HSE06 and twice with dielectric-dependent PBE0, 6 runs (91 atoms): 283 to 843 s each on 16 vCPUs (AMD EPYC, Intel Xeon).", "melt and quench of the insulator on the channel with PET-MAD, 10 runs (271 atoms): 712 to 1,707 s each on 16 vCPUs (AMD EPYC, Intel Xeon).", "r²SCAN relaxation of the stack in our DFT code, 10 runs (367 atoms): 239 to 702 s each on 16 vCPUs (AMD EPYC, Intel Xeon)."]}